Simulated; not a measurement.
{"formula": "Cu2SiTe3", "space_group": "Fdd2", "property": "spin–orbit splittings at the band edges", "method": {"name": "r²SCAN with spin–orbit coupling", "program": "dft", "known_error": "In our tests on 11 semiconductors with no atom heavier than tellurium, r²SCAN's split-off energies were typically 5% under the measured ones (in Carrier and Wei, arXiv:cond-mat/0403409), while its gaps are usually too narrow, and its spin splittings have had only one test against measurement (Sakano et al., arXiv:1205.3005)."}, "notes": ["The bands, and so the gap, were made self-consistent with spin–orbit coupling, with no atom moved.", "Coordinates of k are in the reciprocal axes of the conventional cell.", "The remaining notes are on the crystal's structure and ground state.", "The ground state's band edges weren't searched for again with spin–orbit coupling, so its gap with that may be too wide. The ground state's two gaps alone don't show whether spin–orbit coupling has inverted the bands.", "r²SCAN+rVV10 puts Cu's and Ag's filled d levels too high, so such a compound's gap is typically 0.6 to 1.1 eV too narrow, and can close.", "With spin–orbit coupling a gap in r²SCAN+rVV10 is usually too narrow, unless the bands are inverted, so it needn't be nearer the real one than the gap without."], "caution": "Some of these results are doubtful; see the notes after them.", "structure": {"cell": {"a": 8.358, "b": 25.071, "c": 11.73}, "sites": [["Cu", "8a", 0, 0, 0], ["Cu", "8a", 0, 0, 0.4952], ["Cu", "16b", 0.0088, 0.1691, 0.4935], ["Si", "16b", 0.014, 0.3336, 0.4951], ["Te", "16b", 0.0009, 0.4158, 0.876], ["Te", "16b", 0.0014, 0.0817, 0.8664], ["Te", "16b", 0.003, 0.2477, 0.8701]], "relaxed_in": "r²SCAN+rVV10", "starting_structure": "a calculated one from the Alexandria database"}, "values": {"r²SCAN_gap_without_the_coupling_eV": 0.33, "r²SCAN_gap_with_the_coupling_eV": 0.21, "valence_top_at": "Γ", "conduction_bottom_at": "near k = (0.03, 0.99, 0.99)", "valence_spin_splitting_meV": 0, "valence_spin_splitting_coefficient_α_eV_Å": 0.32, "conduction_spin_splitting_meV": 39, "conduction_spin_splitting_coefficient_α_eV_Å": 0.76}, "ground_state": {"method": "r²SCAN+rVV10", "program": "dft", "energy_above_hull_meV_per_atom": 24, "magnetic_order": "none"}, "notes_on_the_results": {"notes": ["In so narrow a gap the coupling may have inverted the bands, which this calculation doesn't check.", "r²SCAN's gap with the coupling, 0.21 eV, is well under HSE06's with spin–orbit coupling, 0.64, which can make the spin splittings many times too large.", "Without the coupling, the valence edge at Γ has three levels within 192 meV. With it, the second pair of levels there lies 98 meV lower than the first, and the third 387 meV lower. The closest fit to one threefold level has a split-off energy of 308 meV. That doesn't count as a value, since without the coupling another level lies only 76 meV beyond them, and may be among those pairs.", "Without the coupling, the conduction edge isn't a threefold level that lies clear of the other bands, so it gets no split-off energy.", "Spins at the valence edge: the band's two branches lie within 1 meV of each other. Near Γ they part by 2αk, with a linear coefficient α of 0.32 eV Å along [1 0 0] and next to nothing across it. The spins keep mostly to one axis, along [0 1 0]. Their component along it makes up 100% of their squared length, with each direction of k weighted by its splitting squared. Rashba's pattern makes up 51% of the spins' squared length, with the same weights.", "Spins at the conduction edge: the band's two branches lie 39 meV apart. The edge lies 0.026 Å⁻¹ from the zone-boundary point k = (0, 1, 1), where time reversal makes them meet, and 7.7 meV lower than the band there. Near that point they part by 2αk, with a linear coefficient α of 0.76 eV Å along [1 0 0], 0.59 along [0 0 1], and next to nothing at right angles to both. The spins keep mostly to one axis, along [0 1 0]. Their component along it makes up 100% of their squared length, with each direction of k weighted by its splitting squared. But the spin–orbit field that splits the branches keeps less to one axis than the spins do, since they follow it more fully along some axes than along others. The field's share, which is the largest α² over the sum of α² along α's three principal axes, is 63%, and counts as the overall share. Rashba's pattern makes up 50% of the spins' squared length, with the same weights."]}, "run_times": {"this_property": ["r²SCAN single point (24 atoms, 25 k-points): 33 s on 4 vCPUs (AMD EPYC).", "r²SCAN single point (24 atoms, 75 k-points): 23 s on 16 vCPUs (AMD EPYC).", "r²SCAN single point with band energies, 3 runs (24 atoms, 48 k-points): from 11 s (bands at 4 k-points) to 48 s (bands at 63 k-points) on 16 vCPUs (AMD EPYC), summing to 81 s.", "r²SCAN+SOC single point with band energies (24 atoms, 32 k-points, with a search for the band edges over many further k-points): 4.3 min on 16 vCPUs (AMD EPYC).", "Together these used 98 vCPU-minutes."]}}